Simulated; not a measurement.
{"property": "migration barrier, by several methods", "host": "MgO", "host_structure": "rock-salt", "defect": "interstitial H", "charge": 1, "unpaired_electrons": 0, "definition": "The highest point of the lowest path that was found on which the guest can travel without end in at least one direction, counted from the defect's lowest form (a form is a relaxed local minimum), at a fixed charge and spin. As for diffusion in equilibrium, the path needn't pass through that form, though a guest that starts there has to get out of it first. The guest may take a host atom's site while that atom stays beside it (within 3.3 Å for the lowest form, unless the path has a lower one, and about 4.7 Å on the way, or 0.3 Å more in the larger cell). It leaves out the energy to form the defect, and any trapping at others. That path is r²SCAN's, for travel in all three dimensions. A rough first look in r²SCAN tried the charges +1 and −1. This one was taken as the lowest of those over part of the gap. It needn't be the stable one at a given Fermi level.", "in_every_method": "The structures are r²SCAN's, in fixed supercells on the host's r²SCAN lattice, and the other methods' values are at those. A method shares the doubts of those that it builds on. There is no zero-point, thermal or spin–orbit term, and the two functionals have no added dispersion term. The values are for supercells with no spin polarisation, and a state with opposite moments on two parts of the defect can be lower. A charged cell has a uniform background, and no correction, which would nearly cancel in a barrier.", "check_against_measurements": "The only measured barriers of interstitials in oxides were of H, Li and He in TiO₂, SnO₂ and In₂O₃. The methods agreed far better with each other than with those. The search can miss a lower form or path, which no later method would mend, and a measured barrier can include trapping or be along a harder direction.", "methods": [{"method": "r²SCAN", "program": "dft", "how": "Plane-wave PAW DFT, on the host's r²SCAN lattice, with the supercell fixed and all atoms free. Forms were relaxed from many starts and joined by climbing-image elastic bands, in r²SCAN at 420 eV, in 128 sites with one mean-value k-point. The search then went on from its low forms and hops in 250 sites with the Γ point. In all it took 62 relaxations and 47 bands in r²SCAN. r²SCAN's barrier is from single points on the deciding structures, at 520 eV with one mean-value k-point. Those runs were made earlier, and aren't among the times below.", "known_error": "It missed 5 measured barriers in oxides by 0.42 eV on average (at worst 1.16 too low).", "barrier_eV": 0.34}, {"method": "HSE06", "program": "dft", "how": "r²SCAN's value, plus the change from r²SCAN to HSE06 in self-consistent single points, in 128 sites at 520 eV with one mean-value k-point.", "known_error": "It missed 5 measured barriers in oxides by 0.44 eV on average (at worst 1.17 too low).", "barrier_eV": 0.36}, {"method": "RPA+ on r²SCAN's orbitals", "program": "dft", "how": "r²SCAN's value, plus the change from r²SCAN to exact exchange with random-phase correlation and a local short-range correction, evaluated once on r²SCAN's orbitals. That is for the whole cell of 128 sites at 500 eV, without the cores' correlation, at the one k-point (½, ½, 0).", "known_error": "It missed 5 measured barriers in oxides by 0.47 eV on average (at worst 1.16 too low). Another k-point moved its change by up to 0.24 eV in a test with a small gap, and by 0.03 or less in four others.", "barrier_eV": 0.43, "each_run_with_its_scf": ["36.4 minutes on 32 vCPUs, with 32 GiB", "35.9 minutes on 32 vCPUs, with 32 GiB"]}, {"method": "RPA+ on HSE06's orbitals", "program": "dft", "how": "HSE06's value, plus the change from HSE06 to exact exchange with random-phase correlation and a local short-range correction, evaluated once on HSE06's orbitals. That is for the whole cell of 128 sites at 500 eV, without the cores' correlation, at the one k-point (½, ½, 0).", "known_error": "It missed 5 measured barriers in oxides by 0.47 eV on average (at worst 1.16 too low). Other k-points moved its change by up to 0.05 eV in five hops in Si and Ge.", "barrier_eV": 0.42, "each_run_with_its_scf": ["54.8 minutes on 60 vCPUs, with 45 GiB", "58.0 minutes on 60 vCPUs, with 45 GiB"]}, {"method": "CCSD(T) embedded in RPA+", "program": "dft", "how": "The value in RPA+ on HSE06's orbitals, plus the change when coupled cluster with singles, doubles and perturbative triples replaces it for 56 electrons on and around 1 H, 4 O and 3 Mg, in the same cell and at the same k-point. It keeps about 8 to 11 virtual natural orbitals for each occupied one, with an MP2 correction for more. The rest of the crystal stays in RPA+.", "known_error": "It missed 5 measured barriers in oxides by 0.46 eV on average (at worst 1.13 too low). A larger region or more virtual orbitals moved it by up to 0.03 eV in five simple closed-shell hops.", "barrier_eV": 0.43, "each_run_with_its_scf_and_rpa": ["99.9 minutes on 60 vCPUs, with 45 GiB", "88.0 minutes on 60 vCPUs, with 45 GiB"]}], "warnings_in_those_runs": {"correlation_precision": "With these settings, the correlated method runs partly below double precision."}, "structures": {"about": "r²SCAN's places in the smaller cell, in Å, of the atoms near the change, at the minimum and then at the saddle, where like atoms are paired by nearness. The saddle needn't lie beside the minimum, so the arrows needn't show a single hop, and an atom's periodic image may be nearer to the guest than the place that is shown. A star marks CCSD(T)'s region.", "unit_cell_ang": [[4.204, 0.0, 0.0], [0.0, 4.204, 0.0], [0.0, 0.0, 4.204]], "supercell_ang": [[0.0, 8.409, 8.409], [8.409, 0.0, 8.409], [8.409, 8.409, 0.0]], "atoms": ["H* 0.00 0.00 0.00 → -0.55 0.49 -0.49", "O* -0.56 -0.57 0.56 → -0.55 -0.39 0.39", "O* -0.56 1.49 -1.50 → -0.55 1.37 -1.37", "Mg* -0.61 -0.62 -1.72 → -0.55 -0.75 -1.74", "Mg* -0.61 1.72 0.61 → -0.55 1.73 0.75", "Mg* 1.73 -0.62 0.61 → 1.57 -0.54 0.54", "O* 1.50 1.50 0.57 → 1.54 1.56 0.58", "O* 1.50 -0.57 -1.50 → 1.54 -0.58 -1.57", "Mg 1.54 1.53 -1.54 → 1.57 1.52 -1.53", "Mg -2.66 1.54 -1.55 → -2.68 1.52 -1.53", "Mg -2.72 -0.55 0.55 → -2.68 -0.54 0.54", "O -2.65 -0.57 -1.55 → -2.65 -0.58 -1.57", "O -2.65 1.54 0.56 → -2.65 1.56 0.58", "Mg -0.54 -0.55 2.73 → -0.55 -0.54 2.71", "Mg -0.54 -2.73 0.55 → -0.55 -2.71 0.54", "O -0.56 1.54 2.66 → -0.55 1.56 2.70", "O 1.55 -0.57 2.66 → 1.52 -0.55 2.64", "O -0.56 -2.66 -1.55 → -0.55 -2.71 -1.56", "O 1.55 -2.66 0.56 → 1.52 -2.64 0.55"]}, "run_times": ["r²SCAN single point, in the DFT code, 2 runs (129 atoms): 11 to 12 s each on 16 vCPUs (AMD EPYC).", "HSE06 single point, in the DFT code, 2 runs (129 atoms): 63 to 64 s each on 16 vCPUs (AMD EPYC).", "RPA+ single point on r²SCAN's orbitals, in the DFT code, 2 runs (129 atoms): 2,152 to 2,183 s each on 32 vCPUs (AMD EPYC).", "RPA+ single point on HSE06's orbitals, in the DFT code, 2 runs (129 atoms): 3,286 to 3,479 s each on 60 vCPUs (Intel Xeon).", "CCSD(T) within RPA+ single point on HSE06's orbitals, in the DFT code, 2 runs (129 atoms): 5,279 to 5,996 s each on 60 vCPUs (Intel Xeon)."]}